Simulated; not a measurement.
{"formula": "NiTi2O5", "space_group": "C2/c", "property": "infrared spectrum", "method": {"name": "r²SCAN+U (U = 2.4 eV on Ni and 1.4 eV on Ti), from the harmonic vibrations at Γ and the Born charges, with those charges from Berry phases, and with the electronic permittivity in HSE06", "program": "dft", "known_error": "In our tests of r²SCAN on 200 measured infrared and Raman lines of 41 crystals, half of the frequencies were within 1.6% and nine in ten within 7%, soft ones worst, but no intensity was compared with a measurement; none of those tests was on a magnet."}, "notes": ["In our tests HSE06's electronic permittivity was 5% below the measured one in MnO, and 7 to 25% below PBEsol+U's in four oxides.", "By symmetry, the optical modes are 10Ag + 11Bg, seen in Raman spectra alone; and 12Au + 12Bu, seen in infrared spectra alone.", "Only a few kinds of bond are examined in naming a mode's motion, so it may also stretch others.", "The lines are at their harmonic, transverse frequencies. Stability away from Γ wasn't calculated. Intensities are areas, averaged over directions and for a mole of the formula as it's written. A relative one has the largest as 100, and is null where symmetry forbids the line. Brackets give the direction of the field that is absorbed. Only the main shares of the kinetic energy are given.", "The remaining notes are on the crystal's structure and ground state.", "In our tests on oxides of divalent Mn or Ni, the gap in r²SCAN with a U was mostly too narrow, by up to 1.8 eV.", "r²SCAN+U can choose the wrong magnetic order, or give one to a crystal that really has none."], "values": {"infrared_active_lines": 24, "strongest_line_cm-1": 397, "its_intensity_km_per_mol": 1580, "total_intensity_km_per_mol": 12020, "highest_polar_longitudinal_frequency_cm-1": 891, "lines": [{"frequency_cm-1": 146, "symmetry": "Bg", "relative_intensity": null, "raman_active": true, "kinetic_energy": "Ti 89%"}, {"frequency_cm-1": 156, "symmetry": "Ag", "relative_intensity": null, "raman_active": true, "kinetic_energy": "Ti 97%"}, {"frequency_cm-1": 162, "symmetry": "Bu (⊥ b)", "relative_intensity": 30, "raman_active": false, "kinetic_energy": "Ni 50%, Ti 45%"}, {"frequency_cm-1": 170, "symmetry": "Au (∥ b)", "relative_intensity": 0, "raman_active": false, "kinetic_energy": "Ni 82%"}, {"frequency_cm-1": 183, "symmetry": "Ag", "relative_intensity": null, "raman_active": true, "kinetic_energy": "Ti 75%, O 25%"}, {"frequency_cm-1": 185, "symmetry": "Bu (⊥ b)", "relative_intensity": 26, "raman_active": false, "kinetic_energy": "Ti 57%, Ni 39%"}, {"frequency_cm-1": 204, "symmetry": "Au (∥ b)", "relative_intensity": 3, "raman_active": false, "kinetic_energy": "Ti 41%, Ni 41%, O 18%"}, {"frequency_cm-1": 210, "symmetry": "Bg", "relative_intensity": null, "raman_active": true, "kinetic_energy": "O 85%"}, {"frequency_cm-1": 231, "symmetry": "Bu (⊥ b)", "relative_intensity": 20, "raman_active": false, "kinetic_energy": "Ni 74%, Ti 16%"}, {"frequency_cm-1": 244, "symmetry": "Au (∥ b)", "relative_intensity": 0, "raman_active": false, "kinetic_energy": "Ni 48%, O 39%"}, {"frequency_cm-1": 260, "symmetry": "Au (∥ b)", "relative_intensity": 6, "raman_active": false, "kinetic_energy": "O 57%, Ti 23%, Ni 20%"}, {"frequency_cm-1": 263, "symmetry": "Bu (⊥ b)", "relative_intensity": 69, "raman_active": false, "kinetic_energy": "O 68%, Ti 17%, Ni 15%"}, {"frequency_cm-1": 266, "symmetry": "Bu (⊥ b)", "relative_intensity": 69, "raman_active": false, "kinetic_energy": "O 54%, Ni 41%"}, {"frequency_cm-1": 279, "symmetry": "Ag", "relative_intensity": null, "raman_active": true, "kinetic_energy": "O 89%"}, {"frequency_cm-1": 286, "symmetry": "Au (∥ b)", "relative_intensity": 28, "raman_active": false, "kinetic_energy": "Ni 57%, O 40%"}, {"frequency_cm-1": 288, "symmetry": "Bg", "relative_intensity": null, "raman_active": true, "kinetic_energy": "Ti 61%, O 39%"}, {"frequency_cm-1": 291, "symmetry": "Ag", "relative_intensity": null, "raman_active": true, "kinetic_energy": "O 73%, Ti 27%"}, {"frequency_cm-1": 323, "symmetry": "Bg", "relative_intensity": null, "raman_active": true, "kinetic_energy": "O 76%, Ti 24%"}, {"frequency_cm-1": 333, "symmetry": "Bu (⊥ b)", "relative_intensity": 11, "raman_active": false, "kinetic_energy": "O 51%, Ti 33%, Ni 17%"}, {"frequency_cm-1": 336, "symmetry": "Au (∥ b)", "relative_intensity": 0, "raman_active": false, "kinetic_energy": "O 61%, Ti 24%, Ni 15%"}, {"frequency_cm-1": 374, "symmetry": "Bg", "relative_intensity": null, "raman_active": true, "kinetic_energy": "O 86%"}, {"frequency_cm-1": 375, "symmetry": "Bu (⊥ b)", "relative_intensity": 50, "raman_active": false, "kinetic_energy": "O 87%"}, {"frequency_cm-1": 397, "symmetry": "Bu (⊥ b)", "relative_intensity": 100, "raman_active": false, "kinetic_energy": "O 92%", "motion": "stretches Ti–O"}, {"frequency_cm-1": 411, "symmetry": "Ag", "relative_intensity": null, "raman_active": true, "kinetic_energy": "O 98%"}, {"frequency_cm-1": 411, "symmetry": "Au (∥ b)", "relative_intensity": 4, "raman_active": false, "kinetic_energy": "O 64%, Ti 28%"}, {"frequency_cm-1": 414, "symmetry": "Bg", "relative_intensity": null, "raman_active": true, "kinetic_energy": "O 72%, Ti 28%"}, {"frequency_cm-1": 429, "symmetry": "Bu (⊥ b)", "relative_intensity": 67, "raman_active": false, "kinetic_energy": "O 91%", "motion": "stretches Ti–O"}, {"frequency_cm-1": 437, "symmetry": "Ag", "relative_intensity": null, "raman_active": true, "kinetic_energy": "O 77%, Ti 23%", "motion": "stretches Ti–O"}, {"frequency_cm-1": 445, "symmetry": "Au (∥ b)", "relative_intensity": 65, "raman_active": false, "kinetic_energy": "O 64%, Ti 34%", "motion": "stretches Ti–O"}, {"frequency_cm-1": 461, "symmetry": "Au (∥ b)", "relative_intensity": 77, "raman_active": false, "kinetic_energy": "O 61%, Ti 39%", "motion": "stretches Ti–O"}, {"frequency_cm-1": 467, "symmetry": "Bg", "relative_intensity": null, "raman_active": true, "kinetic_energy": "O 81%, Ti 19%", "motion": "stretches Ti–O"}, {"frequency_cm-1": 474, "symmetry": "Ag", "relative_intensity": null, "raman_active": true, "kinetic_energy": "O 72%, Ti 28%"}, {"frequency_cm-1": 479, "symmetry": "Bg", "relative_intensity": null, "raman_active": true, "kinetic_energy": "O 99%"}, {"frequency_cm-1": 520, "symmetry": "Bu (⊥ b)", "relative_intensity": 23, "raman_active": false, "kinetic_energy": "O 77%, Ti 23%", "motion": "stretches Ti–O"}, {"frequency_cm-1": 538, "symmetry": "Bg", "relative_intensity": null, "raman_active": true, "kinetic_energy": "O 90%", "motion": "stretches Ti–O"}, {"frequency_cm-1": 547, "symmetry": "Au (∥ b)", "relative_intensity": 6, "raman_active": false, "kinetic_energy": "O 79%, Ti 20%", "motion": "stretches Ti–O"}, {"frequency_cm-1": 548, "symmetry": "Ag", "relative_intensity": null, "raman_active": true, "kinetic_energy": "O 95%", "motion": "stretches Ti–O"}, {"frequency_cm-1": 567, "symmetry": "Bu (⊥ b)", "relative_intensity": 8, "raman_active": false, "kinetic_energy": "O 98%"}, {"frequency_cm-1": 587, "symmetry": "Ag", "relative_intensity": null, "raman_active": true, "kinetic_energy": "O 83%, Ti 17%", "motion": "stretches Ti–O"}, {"frequency_cm-1": 595, "symmetry": "Bg", "relative_intensity": null, "raman_active": true, "kinetic_energy": "O 68%, Ti 32%", "motion": "stretches Ti–O"}, {"frequency_cm-1": 620, "symmetry": "Au (∥ b)", "relative_intensity": 33, "raman_active": false, "kinetic_energy": "O 73%, Ti 27%", "motion": "stretches Ti–O"}, {"frequency_cm-1": 633, "symmetry": "Ag", "relative_intensity": null, "raman_active": true, "kinetic_energy": "O 85%", "motion": "stretches Ti–O"}, {"frequency_cm-1": 719, "symmetry": "Au (∥ b)", "relative_intensity": 0, "raman_active": false, "kinetic_energy": "O 97%", "motion": "stretches Ti–O"}, {"frequency_cm-1": 733, "symmetry": "Bu (⊥ b)", "relative_intensity": 67, "raman_active": false, "kinetic_energy": "O 95%", "motion": "stretches Ti–O"}, {"frequency_cm-1": 773, "symmetry": "Bg", "relative_intensity": null, "raman_active": true, "kinetic_energy": "O 93%", "motion": "stretches Ti–O"}]}, "structure": {"cell": {"a": 10.058, "b": 5.075, "c": 7.018, "beta": 110.77}, "sites": [["Ni", "4a", 0, 0, 0], ["Ti", "8f", 0.1339, 0.4853, 0.2213], ["O", "4e", 0, 0.2134, 0.25], ["O", "8f", 0.0857, 0.3525, 0.945], ["O", "8f", 0.1933, 0.1705, 0.6623]], "relaxed_in": "r²SCAN+U (U = 2.4 eV on Ni and 1.4 eV on Ti)", "starting_structure": "a calculated one from the Open Quantum Materials Database"}, "ground_state": {"method": "r²SCAN+U", "program": "dft", "energy_above_hull_meV_per_atom": 18, "magnetic_order": "antiferromagnetic"}, "notes_on_the_results": {"notes": ["The Born charges, as means over directions and each element's atoms, are 2.19 for Ni, 5.53 for Ti and −2.65 for O. A line's dipole needn't follow from the mean Born charges, since their principal values run from 1.74 to 2.72 for Ni and from −4.94 to −1.09 for O."]}, "run_times": {"this_property": ["r²SCAN+U finite-difference Γ-point phonons with their ground state (32 atoms, 50 k-points, spin-polarised): 61 min on 16 vCPUs (AMD EPYC).", "r²SCAN+U single point with Berry-phase polarisation, 25 runs (32 atoms, 72 k-points, spin-polarised): 2.6 to 6.1 min each on 16 vCPUs (AMD EPYC), summing to 2.1 h.", "HSE06 single point (32 atoms, 12 k-points, spin-polarised): 38 s on 16 vCPUs (AMD EPYC).", "HSE06 DFPT permittivity and Born charges with their ground state (32 atoms, 12 k-points, spin-polarised): 15 min on 32 vCPUs (AMD EPYC).", "Together these used 58 vCPU-hours."]}}